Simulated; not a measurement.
{"material": "amorphous Si₀.₉Ti₀.₁O₁.₇₁N₀.₁₉ on GaN", "family": "amorphous insulators on GaN and silicon carbide", "design": {"channel": "GaN", "host": "Si", "guest": "Ti", "share": 0.1, "nitrogen": 0.1}, "what": "one periodic stack of amorphous Si₀.₉Ti₀.₁O₁.₇₁N₀.₁₉ and GaN(0001), with two interfaces", "formula": "Ga120Ti4H18N128O79Si37", "method": "Quenched from the melt with the learned potential PET-MAD, and partly relaxed in r²SCAN with the channel's inner planes held. The barriers use this stack's line-up, HSE06 edges for the channel, and dielectric-dependent PBE0 edges for the vibrating glass. The channel is two mirrored halves, whose backs are capped with hydrogen and face each other across a gap.", "check_against_measurements": {"summary": "Barriers for holes were compared with 18 photoemission values from three groups, mostly of simple oxides on GaN. A change of insulator within one group's values was 0.63 eV off, against 1.03 eV for predicting no change, but among the metal oxides alone it was hardly better than predicting no change. Barriers for electrons failed the same check (1.6 eV off, no better than no change), and oxynitrides, the interface's own dipole and the other properties are unchecked.", "properties": {"barrier for holes": {"bar": "missed, with an error in a change of 0.63 eV, where 0.5 was allowed and predicting no change gives 1.03", "least_change_taken_as_resolved": "0.65 eV"}}, "failed": {"barrier for electrons": "an error in a change of 1.63 eV, against a bar of 0.50 and 1.60 for predicting no change"}}, "known_limit": "Against 12 measured cases on GaN and SiC, ten of this method's conduction edges were within about 0.8 eV, as often high as low. MgO's was about 3 eV too low, and that of an oxide of Al and Ti 1.5 eV too high. So a change in the barrier for electrons between insulators was no better than predicting none.", "caveats": ["By our own rule, a cell is partly crystallised if its cations' strongest Bragg peak is over half a perfect crystal's. Glassy ones have 0.15 to 0.4 of it, and some lie between.", "The hybrid's gaps of these glasses can miss those of real films by about 2 eV either way. Silica's is 9.9 eV against a measured 8.9 (Afanas'ev and Stesmans, 2000), and MgO's barriers on GaN are 2.3 eV for holes and 0.1 for electrons, against a measured 1.2 and 2.8 (Supardan and colleagues, 2019)."], "against_photoemission": "This very pair wasn't compared. In the check's SiO₂ on GaN, the barrier for holes is within 0.1 eV of the median of 2 series of measurements (whose values span 1.2 eV). Nitrogen moves the valence edge, and this design may miss by another amount.", "quench_ps": 13.8, "partly_crystallised": false, "strongest_bragg_peak_of_the_cations": 0.214, "barriers_ev": {"electrons": 3.03, "holes": 1.221}, "r2scan_gap_at_one_k_point_ev": 1.252, "largest_force_left_ev_angstrom": 0.07, "structure_from_learned_potential": {"lattice_angstrom": [[9.567, 5.524, 0.0], [-9.567, 5.524, 0.0], [0.0, 0.0, 47.636]], "sites_fractional": [["Ga", 0.9985, 0.5031, 0.5887], ["Ga", 0.1642, 0.8343, 0.5849], ["Ga", 0.0051, 0.0047, 0.5884], ["Ga", 0.166, 0.3411, 0.5913], ["Ga", 0.3296, 0.6705, 0.5896], ["Ga", 0.3337, 0.1699, 0.5834], ["Ga", 0.4926, 0.4908, 0.5921], ["Ga", 0.6689, 0.8357, 0.5836], ["Ga", 0.5051, 0.0089, 0.5909], ["Ga", 0.6709, 0.3353, 0.588], ["Ga", 0.8377, 0.674, 0.5903], ["Ga", 0.8321, 0.1662, 0.5899], ["N", 0.1661, 0.6685, 0.5734], ["N", 0.3345, 0.0022, 0.5754], ["N", 0.1694, 0.1763, 0.5756], ["N", 0.335, 0.5053, 0.5771], ["N", 0.5015, 0.8384, 0.577], ["N", 0.5021, 0.3342, 0.5747], ["N", 0.6613, 0.6621, 0.5779], ["N", 0.8371, 0.0003, 0.5748], ["N", 0.6696, 0.1676, 0.5745], ["N", 0.8332, 0.5068, 0.5756], ["N", 0.9998, 0.8374, 0.5734], ["N", 0.9974, 0.334, 0.5763], ["Ga", 0.1662, 0.6658, 0.5336], ["Ga", 0.3341, 0.9997, 0.5338], ["Ga", 0.1659, 0.1685, 0.5341], ["Ga", 0.3335, 0.5005, 0.5356], ["Ga", 0.4985, 0.8339, 0.5346], ["Ga", 0.5018, 0.3349, 0.5338], ["Ga", 0.6659, 0.664, 0.535], ["Ga", 0.835, 0.0015, 0.5338], ["Ga", 0.6674, 0.1667, 0.5345], ["Ga", 0.834, 0.5013, 0.5348], ["Ga", 0.9992, 0.8333, 0.5336], ["Ga", 0.9996, 0.3334, 0.5352], ["N", 0.0, 0.5, 0.521], ["N", 0.1667, 0.8333, 0.521], ["N", 0.0, 0.0, 0.521], ["N", 0.1667, 0.3333, 0.521], ["N", 0.3333, 0.6667, 0.521], ["N", 0.3333, 0.1667, 0.521], ["N", 0.5, 0.5, 0.521], ["N", 0.6667, 0.8333, 0.521], ["N", 0.5, 0.0, 0.521], ["N", 0.6667, 0.3333, 0.521], ["N", 0.8333, 0.6667, 0.521], ["N", 0.8333, 0.1667, 0.521], ["Ga", 0.0, 0.5, 0.48], ["Ga", 0.1667, 0.8333, 0.48], ["Ga", 0.0, 0.0, 0.48], ["Ga", 0.1667, 0.3333, 0.48], ["Ga", 0.3333, 0.6667, 0.48], ["Ga", 0.3333, 0.1667, 0.48], ["Ga", 0.5, 0.5, 0.48], ["Ga", 0.6667, 0.8333, 0.48], ["Ga", 0.5, 0.0, 0.48], ["Ga", 0.6667, 0.3333, 0.48], ["Ga", 0.8333, 0.6667, 0.48], ["Ga", 0.8333, 0.1667, 0.48], ["N", 0.1667, 0.6667, 0.4665], ["N", 0.3333, 1.0, 0.4665], ["N", 0.1667, 0.1667, 0.4665], ["N", 0.3333, 0.5, 0.4665], ["N", 0.5, 0.8333, 0.4665], ["N", 0.5, 0.3333, 0.4665], ["N", 0.6667, 0.6667, 0.4665], ["N", 0.8333, 1.0, 0.4665], ["N", 0.6667, 0.1667, 0.4665], ["N", 0.8333, 0.5, 0.4665], ["N", 0.0, 0.8333, 0.4665], ["N", 1.0, 0.3333, 0.4665], ["Ga", 0.1667, 0.6667, 0.4254], ["Ga", 0.3333, 1.0, 0.4254], ["Ga", 0.1667, 0.1667, 0.4254], ["Ga", 0.3333, 0.5, 0.4254], ["Ga", 0.5, 0.8333, 0.4254], ["Ga", 0.5, 0.3333, 0.4254], ["Ga", 0.6667, 0.6667, 0.4254], ["Ga", 0.8333, 1.0, 0.4254], ["Ga", 0.6667, 0.1667, 0.4254], ["Ga", 0.8333, 0.5, 0.4254], ["Ga", 0.0, 0.8333, 0.4254], ["Ga", 1.0, 0.3333, 0.4254], ["N", 0.0, 0.5, 0.412], ["N", 0.1667, 0.8333, 0.412], ["N", 0.0, 0.0, 0.412], ["N", 0.1667, 0.3333, 0.412], ["N", 0.3333, 0.6667, 0.412], ["N", 0.3333, 0.1667, 0.412], ["N", 0.5, 0.5, 0.412], ["N", 0.6667, 0.8333, 0.412], ["N", 0.5, 0.0, 0.412], ["N", 0.6667, 0.3333, 0.412], ["N", 0.8333, 0.6667, 0.412], ["N", 0.8333, 0.1667, 0.412], ["Ga", 0.0, 0.5, 0.3709], ["Ga", 0.1667, 0.8333, 0.3709], ["Ga", 0.0, 0.0, 0.3709], ["Ga", 0.1667, 0.3333, 0.3709], ["Ga", 0.3333, 0.6667, 0.3709], ["Ga", 0.3333, 0.1667, 0.3709], ["Ga", 0.5, 0.5, 0.3709], ["Ga", 0.6667, 0.8333, 0.3709], ["Ga", 0.5, 0.0, 0.3709], ["Ga", 0.6667, 0.3333, 0.3709], ["Ga", 0.8333, 0.6667, 0.3709], ["Ga", 0.8333, 0.1667, 0.3709], ["N", 0.1667, 0.6667, 0.3575], ["N", 0.3333, 1.0, 0.3575], ["N", 0.1667, 0.1667, 0.3575], ["N", 0.3333, 0.5, 0.3575], ["N", 0.5, 0.8333, 0.3575], ["N", 0.5, 0.3333, 0.3575], ["N", 0.6667, 0.6667, 0.3575], ["N", 0.8333, 1.0, 0.3575], ["N", 0.6667, 0.1667, 0.3575], ["N", 0.8333, 0.5, 0.3575], ["N", 0.0, 0.8333, 0.3575], ["N", 1.0, 0.3333, 0.3575], ["H", 0.3333, 1.0, 0.3361], ["H", 0.1667, 0.1667, 0.3361], ["H", 0.3333, 0.5, 0.3361], ["H", 0.5, 0.8333, 0.3361], ["H", 0.6667, 0.6667, 0.3361], ["H", 0.6667, 0.1667, 0.3361], ["H", 0.8333, 0.5, 0.3361], ["H", 0.0, 0.8333, 0.3361], ["H", 1.0, 0.3333, 0.3361], ["Ga", 0.9968, 0.5046, 0.9996], ["Ga", 0.1717, 0.8369, 0.9991], ["Ga", 0.0069, 0.0033, 0.0015], ["Ga", 0.1649, 0.3341, 0.0026], ["Ga", 0.3245, 0.6614, 0.998], ["Ga", 0.3354, 0.1652, 0.0027], ["Ga", 0.4935, 0.5007, 0.0015], ["Ga", 0.6662, 0.8288, 0.0015], ["Ga", 0.5076, 0.9977, 0.9998], ["Ga", 0.6668, 0.3363, 0.0], ["Ga", 0.8381, 0.671, 0.0023], ["Ga", 0.8369, 0.1664, 0.9962], ["N", 0.1627, 0.668, 0.014], ["N", 0.3409, 0.9974, 0.014], ["N", 0.169, 0.168, 0.0154], ["N", 0.3272, 0.5009, 0.015], ["N", 0.4971, 0.8245, 0.013], ["N", 0.5008, 0.3362, 0.0134], ["N", 0.6675, 0.6652, 0.0139], ["N", 0.8347, 0.9993, 0.0127], ["N", 0.6722, 0.1707, 0.012], ["N", 0.8312, 0.5017, 0.0141], ["N", 0.0053, 0.8376, 0.014], ["N", 0.9934, 0.335, 0.0127], ["Ga", 0.1663, 0.6669, 0.0543], ["Ga", 0.3342, 0.9984, 0.0546], ["Ga", 0.167, 0.167, 0.0555], ["Ga", 0.3322, 0.5009, 0.0551], ["Ga", 0.4984, 0.8312, 0.0541], ["Ga", 0.5006, 0.334, 0.0546], ["Ga", 0.6668, 0.6666, 0.055], ["Ga", 0.8338, 0.0008, 0.0542], ["Ga", 0.6681, 0.1673, 0.0536], ["Ga", 0.8336, 0.4999, 0.0548], ["Ga", 0.0018, 0.8344, 0.0548], ["Ga", 0.9979, 0.3335, 0.054], ["N", 0.0, 0.5, 0.068], ["N", 0.1667, 0.8333, 0.068], ["N", 0.0, 0.0, 0.068], ["N", 0.1667, 0.3333, 0.068], ["N", 0.3333, 0.6667, 0.068], ["N", 0.3333, 0.1667, 0.068], ["N", 0.5, 0.5, 0.068], ["N", 0.6667, 0.8333, 0.068], ["N", 0.5, 0.0, 0.068], ["N", 0.6667, 0.3333, 0.068], ["N", 0.8333, 0.6667, 0.068], ["N", 0.8333, 0.1667, 0.068], ["Ga", 0.0, 0.5, 0.109], ["Ga", 0.1667, 0.8333, 0.109], ["Ga", 0.0, 0.0, 0.109], ["Ga", 0.1667, 0.3333, 0.109], ["Ga", 0.3333, 0.6667, 0.109], ["Ga", 0.3333, 0.1667, 0.109], ["Ga", 0.5, 0.5, 0.109], ["Ga", 0.6667, 0.8333, 0.109], ["Ga", 0.5, 0.0, 0.109], ["Ga", 0.6667, 0.3333, 0.109], ["Ga", 0.8333, 0.6667, 0.109], ["Ga", 0.8333, 0.1667, 0.109], ["N", 0.1667, 0.6667, 0.1225], ["N", 0.3333, 1.0, 0.1225], ["N", 0.1667, 0.1667, 0.1225], ["N", 0.3333, 0.5, 0.1225], ["N", 0.5, 0.8333, 0.1225], ["N", 0.5, 0.3333, 0.1225], ["N", 0.6667, 0.6667, 0.1225], ["N", 0.8333, 1.0, 0.1225], ["N", 0.6667, 0.1667, 0.1225], ["N", 0.8333, 0.5, 0.1225], ["N", 0.0, 0.8333, 0.1225], ["N", 1.0, 0.3333, 0.1225], ["Ga", 0.1667, 0.6667, 0.1636], ["Ga", 0.3333, 1.0, 0.1636], ["Ga", 0.1667, 0.1667, 0.1636], ["Ga", 0.3333, 0.5, 0.1636], ["Ga", 0.5, 0.8333, 0.1636], ["Ga", 0.5, 0.3333, 0.1636], ["Ga", 0.6667, 0.6667, 0.1636], ["Ga", 0.8333, 1.0, 0.1636], ["Ga", 0.6667, 0.1667, 0.1636], ["Ga", 0.8333, 0.5, 0.1636], ["Ga", 0.0, 0.8333, 0.1636], ["Ga", 1.0, 0.3333, 0.1636], ["N", 0.0, 0.5, 0.177], ["N", 0.1667, 0.8333, 0.177], ["N", 0.0, 0.0, 0.177], ["N", 0.1667, 0.3333, 0.177], ["N", 0.3333, 0.6667, 0.177], ["N", 0.3333, 0.1667, 0.177], ["N", 0.5, 0.5, 0.177], ["N", 0.6667, 0.8333, 0.177], ["N", 0.5, 0.0, 0.177], ["N", 0.6667, 0.3333, 0.177], ["N", 0.8333, 0.6667, 0.177], ["N", 0.8333, 0.1667, 0.177], ["Ga", 0.0, 0.5, 0.2181], ["Ga", 0.1667, 0.8333, 0.2181], ["Ga", 0.0, 0.0, 0.2181], ["Ga", 0.1667, 0.3333, 0.2181], ["Ga", 0.3333, 0.6667, 0.2181], ["Ga", 0.3333, 0.1667, 0.2181], ["Ga", 0.5, 0.5, 0.2181], ["Ga", 0.6667, 0.8333, 0.2181], ["Ga", 0.5, 0.0, 0.2181], ["Ga", 0.6667, 0.3333, 0.2181], ["Ga", 0.8333, 0.6667, 0.2181], ["Ga", 0.8333, 0.1667, 0.2181], ["N", 0.1667, 0.6667, 0.2315], ["N", 0.3333, 1.0, 0.2315], ["N", 0.1667, 0.1667, 0.2315], ["N", 0.3333, 0.5, 0.2315], ["N", 0.5, 0.8333, 0.2315], ["N", 0.5, 0.3333, 0.2315], ["N", 0.6667, 0.6667, 0.2315], ["N", 0.8333, 1.0, 0.2315], ["N", 0.6667, 0.1667, 0.2315], ["N", 0.8333, 0.5, 0.2315], ["N", 0.0, 0.8333, 0.2315], ["N", 1.0, 0.3333, 0.2315], ["H", 0.3333, 1.0, 0.2529], ["H", 0.1667, 0.1667, 0.2529], ["H", 0.3333, 0.5, 0.2529], ["H", 0.5, 0.8333, 0.2529], ["H", 0.6667, 0.6667, 0.2529], ["H", 0.6667, 0.1667, 0.2529], ["H", 0.8333, 0.5, 0.2529], ["H", 0.0, 0.8333, 0.2529], ["H", 1.0, 0.3333, 0.2529], ["Si", 0.3823, 0.7295, 0.789], ["O", 0.422, 0.627, 0.7721], ["Si", 0.1799, 0.706, 0.8857], ["N", 0.2355, 0.0702, 0.9153], ["O", 0.3676, 0.986, 0.7279], ["O", 0.7424, 0.9706, 0.6742], ["Si", 0.5914, 0.1937, 0.6449], ["Si", 0.8514, 0.3029, 0.8298], ["O", 0.995, 0.6301, 0.8147], ["O", 0.347, 0.7854, 0.8894], ["O", 0.6859, 0.3726, 0.9612], ["O", 0.9239, 0.2263, 0.7604], ["O", 0.7012, 0.234, 0.7437], ["O", 0.3265, 0.1328, 0.9657], ["O", 0.7706, 0.3847, 0.8441], ["Si", 0.8072, 0.7592, 0.8341], ["N", 0.7143, 0.5992, 0.8228], ["O", 0.9621, 0.8419, 0.819], ["Si", 0.1536, 0.6821, 0.6372], ["O", 0.3238, 0.2341, 0.823], ["O", 0.4524, 0.6317, 0.9166], ["Si", 0.4036, 0.8612, 0.7335], ["O", 0.3924, 0.8432, 0.767], ["O", 0.3012, 0.7063, 0.6257], ["O", 0.8502, 0.0191, 0.8859], ["O", 0.0941, 0.2068, 0.9173], ["O", 0.37, 0.4584, 0.7262], ["Si", 0.0151, 0.8616, 0.638], ["Ti", 0.6134, 0.8168, 0.6936], ["Si", 0.6804, 0.3413, 0.8769], ["O", 0.139, 0.8246, 0.8821], ["Si", 0.038, 0.3343, 0.7375], ["O", 0.5658, 0.3409, 0.801], ["O", 0.0196, 0.5429, 0.6259], ["Ti", 0.7853, 0.5092, 0.9385], ["Si", 0.0272, 0.726, 0.6871], ["O", 0.8544, 0.6991, 0.9631], ["O", 0.4378, 0.7197, 0.6777], ["Si", 0.1461, 0.3424, 0.6617], ["O", 0.8837, 0.8568, 0.9194], ["O", 0.7732, 0.4515, 0.9012], ["O", 0.685, 0.3288, 0.6252], ["O", 0.1313, 0.9846, 0.7406], ["Si", 0.4004, 0.2692, 0.7924], ["Si", 0.4848, 0.5238, 0.9343], ["O", 0.8111, 0.1038, 0.6254], ["N", 0.5489, 0.3487, 0.8589], ["O", 0.8231, 0.7704, 0.8685], ["O", 0.8648, 0.7409, 0.6264], ["O", 0.8688, 0.4375, 0.7671], ["O", 0.1377, 0.8187, 0.7776], ["O", 0.6929, 0.7022, 0.7019], ["O", 0.0103, 0.4097, 0.8213], ["O", 0.4972, 0.8182, 0.8121], ["Si", 0.7149, 0.5681, 0.695], ["O", 0.6518, 0.1929, 0.8882], ["O", 0.9507, 0.3979, 0.7198], ["O", 0.1311, 0.3071, 0.9656], ["O", 0.0405, 0.7363, 0.7209], ["Si", 0.3023, 0.0787, 0.7406], ["O", 0.0421, 0.8656, 0.6713], ["O", 0.5942, 0.9432, 0.8596], ["Si", 0.0994, 0.5779, 0.8249], ["O", 0.35, 0.367, 0.7773], ["Si", 0.7711, 0.7487, 0.9418], ["Si", 0.9914, 0.7513, 0.7964], ["O", 0.8646, 0.6126, 0.6796], ["O", 0.4628, 0.5451, 0.9668], ["O", 0.1133, 0.6337, 0.9155], ["Si", 0.3731, 0.2359, 0.855], ["O", 0.7395, 0.8589, 0.8272], ["O", 0.1319, 0.6071, 0.8584], ["O", 0.4668, 0.2178, 0.6581], ["O", 0.2379, 0.6416, 0.8062], ["N", 0.2815, 0.3131, 0.6741], ["N", 0.856, 0.1216, 0.9555], ["O", 0.2657, 0.6633, 0.9618], ["O", 0.2881, 0.7109, 0.7195], ["N", 0.6603, 0.5863, 0.9295], ["O", 0.5177, 0.6954, 0.8606], ["O", 0.3624, 0.1382, 0.772], ["O", 0.576, 0.9879, 0.9651], ["Si", 0.5889, 0.8233, 0.838], ["O", 0.6359, 0.942, 0.9151], ["Si", 0.6454, 0.4363, 0.8285], ["O", 0.2816, 0.2736, 0.8763], ["O", 0.7032, 0.8364, 0.9589], ["Si", 0.1989, 0.0088, 0.9488], ["Si", 0.0517, 0.8213, 0.7492], ["O", 0.9035, 0.7411, 0.7668], ["Si", 0.9051, 0.9107, 0.8866], ["N", 0.1657, 0.8449, 0.9578], ["Si", 0.8119, 0.4007, 0.7339], ["Si", 0.1404, 0.6803, 0.9486], ["Si", 0.0278, 0.1692, 0.9487], ["Si", 0.8139, 0.1272, 0.659], ["O", 0.3804, 0.363, 0.9254], ["O", 0.9786, 0.2291, 0.6683], ["O", 0.1691, 0.4482, 0.7565], ["O", 0.1104, 0.2608, 0.7194], ["Si", 0.3285, 0.4756, 0.7582], ["O", 0.1608, 0.3632, 0.6284], ["O", 0.0601, 0.9979, 0.8739], ["O", 0.7326, 0.4764, 0.721], ["O", 0.76, 0.2173, 0.8026], ["O", 0.0571, 0.0112, 0.625], ["O", 0.3282, 0.0745, 0.8628], ["Ti", 0.7302, 0.0813, 0.8798], ["Si", 0.1952, 0.9883, 0.8833], ["Si", 0.4432, 0.3538, 0.6585], ["O", 0.0553, 0.034, 0.9607], ["O", 0.5765, 0.4665, 0.6772], ["Si", 0.2729, 0.3077, 0.71], ["O", 0.5068, 0.0477, 0.6275], ["N", 0.157, 0.7013, 0.6726], ["Si", 0.8067, 0.2655, 0.7707], ["O", 0.7044, 0.1848, 0.6663], ["O", 0.8476, 0.2023, 0.8536], ["O", 0.5547, 0.8882, 0.7218], ["O", 0.4497, 0.4164, 0.6274], ["O", 0.1888, 0.4865, 0.6798], ["Si", 0.2715, 0.6524, 0.6873], ["Ti", 0.499, 0.7737, 0.8933], ["Si", 0.6944, 0.9821, 0.9472], ["O", 0.1353, 0.8183, 0.6247], ["O", 0.985, 0.554, 0.9612], ["O", 0.3323, 0.2079, 0.7205], ["Si", 0.2506, 0.2351, 0.9093]]}, "structure_after_r2scan": {"lattice_angstrom": [[9.567, 5.524, 0.0], [-9.567, 5.524, 0.0], [0.0, 0.0, 47.636]], "sites_fractional": [["Ga", 0.9983, 0.5023, 0.589], ["Ga", 0.1643, 0.8335, 0.5853], ["Ga", 0.0055, 0.0042, 0.5887], ["Ga", 0.1662, 0.3402, 0.5912], ["Ga", 0.3294, 0.6702, 0.5897], ["Ga", 0.334, 0.1699, 0.5841], ["Ga", 0.493, 0.4907, 0.5922], ["Ga", 0.6693, 0.8363, 0.5843], ["Ga", 0.5054, 0.0091, 0.5911], ["Ga", 0.6714, 0.3352, 0.5883], ["Ga", 0.8378, 0.6742, 0.5905], ["Ga", 0.832, 0.1651, 0.5902], ["N", 0.166, 0.6681, 0.5735], ["N", 0.3344, 0.002, 0.5757], ["N", 0.1695, 0.1755, 0.5756], ["N", 0.3353, 0.5051, 0.577], ["N", 0.5016, 0.8384, 0.5771], ["N", 0.5023, 0.3339, 0.5749], ["N", 0.6618, 0.6626, 0.5779], ["N", 0.8378, 0.0002, 0.575], ["N", 0.6701, 0.1675, 0.5746], ["N", 0.8338, 0.5071, 0.5757], ["N", 0.0003, 0.8372, 0.5735], ["N", 0.9974, 0.3336, 0.5764], ["Ga", 0.1661, 0.6658, 0.5337], ["Ga", 0.3341, 0.9997, 0.5341], ["Ga", 0.1661, 0.1684, 0.5343], ["Ga", 0.3336, 0.5006, 0.5357], ["Ga", 0.4987, 0.8341, 0.5349], ["Ga", 0.5017, 0.3346, 0.5341], ["Ga", 0.6659, 0.6642, 0.5352], ["Ga", 0.8351, 0.0015, 0.534], ["Ga", 0.6676, 0.1667, 0.5346], ["Ga", 0.8341, 0.5015, 0.535], ["Ga", 0.9993, 0.8334, 0.5338], ["Ga", 0.9994, 0.3333, 0.5354], ["N", 0.0, 0.5, 0.521], ["N", 0.1667, 0.8333, 0.521], ["N", 0.0, 0.0, 0.521], ["N", 0.1667, 0.3333, 0.521], ["N", 0.3333, 0.6667, 0.521], ["N", 0.3333, 0.1667, 0.521], ["N", 0.5, 0.5, 0.521], ["N", 0.6667, 0.8333, 0.521], ["N", 0.5, 0.0, 0.521], ["N", 0.6667, 0.3333, 0.521], ["N", 0.8333, 0.6667, 0.521], ["N", 0.8333, 0.1667, 0.521], ["Ga", 0.0, 0.5, 0.48], ["Ga", 0.1667, 0.8333, 0.48], ["Ga", 0.0, 0.0, 0.48], ["Ga", 0.1667, 0.3333, 0.48], ["Ga", 0.3333, 0.6667, 0.48], ["Ga", 0.3333, 0.1667, 0.48], ["Ga", 0.5, 0.5, 0.48], ["Ga", 0.6667, 0.8333, 0.48], ["Ga", 0.5, 0.0, 0.48], ["Ga", 0.6667, 0.3333, 0.48], ["Ga", 0.8333, 0.6667, 0.48], ["Ga", 0.8333, 0.1667, 0.48], ["N", 0.1667, 0.6667, 0.4665], ["N", 0.3333, 1.0, 0.4665], ["N", 0.1667, 0.1667, 0.4665], ["N", 0.3333, 0.5, 0.4665], ["N", 0.5, 0.8333, 0.4665], ["N", 0.5, 0.3333, 0.4665], ["N", 0.6667, 0.6667, 0.4665], ["N", 0.8333, 1.0, 0.4665], ["N", 0.6667, 0.1667, 0.4665], ["N", 0.8333, 0.5, 0.4665], ["N", 0.0, 0.8333, 0.4665], ["N", 1.0, 0.3333, 0.4665], ["Ga", 0.1667, 0.6667, 0.4254], ["Ga", 0.3333, 1.0, 0.4254], ["Ga", 0.1667, 0.1667, 0.4254], ["Ga", 0.3333, 0.5, 0.4254], ["Ga", 0.5, 0.8333, 0.4254], ["Ga", 0.5, 0.3333, 0.4254], ["Ga", 0.6667, 0.6667, 0.4254], ["Ga", 0.8333, 1.0, 0.4254], ["Ga", 0.6667, 0.1667, 0.4254], ["Ga", 0.8333, 0.5, 0.4254], ["Ga", 0.0, 0.8333, 0.4254], ["Ga", 1.0, 0.3333, 0.4254], ["N", 0.0, 0.5, 0.412], ["N", 0.1667, 0.8333, 0.412], ["N", 0.0, 0.0, 0.412], ["N", 0.1667, 0.3333, 0.412], ["N", 0.3333, 0.6667, 0.412], ["N", 0.3333, 0.1667, 0.412], ["N", 0.5, 0.5, 0.412], ["N", 0.6667, 0.8333, 0.412], ["N", 0.5, 0.0, 0.412], ["N", 0.6667, 0.3333, 0.412], ["N", 0.8333, 0.6667, 0.412], ["N", 0.8333, 0.1667, 0.412], ["Ga", 0.0, 0.5, 0.3709], ["Ga", 0.1667, 0.8333, 0.3709], ["Ga", 0.0, 0.0, 0.3709], ["Ga", 0.1667, 0.3333, 0.3709], ["Ga", 0.3333, 0.6667, 0.3709], ["Ga", 0.3333, 0.1667, 0.3709], ["Ga", 0.5, 0.5, 0.3709], ["Ga", 0.6667, 0.8333, 0.3709], ["Ga", 0.5, 0.0, 0.3709], ["Ga", 0.6667, 0.3333, 0.3709], ["Ga", 0.8333, 0.6667, 0.3709], ["Ga", 0.8333, 0.1667, 0.3709], ["N", 0.1667, 0.6667, 0.3575], ["N", 0.3333, 1.0, 0.3575], ["N", 0.1667, 0.1667, 0.3575], ["N", 0.3333, 0.5, 0.3575], ["N", 0.5, 0.8333, 0.3575], ["N", 0.5, 0.3333, 0.3575], ["N", 0.6667, 0.6667, 0.3575], ["N", 0.8333, 1.0, 0.3575], ["N", 0.6667, 0.1667, 0.3575], ["N", 0.8333, 0.5, 0.3575], ["N", 0.0, 0.8333, 0.3575], ["N", 1.0, 0.3333, 0.3575], ["H", 0.3333, 1.0, 0.3361], ["H", 0.1667, 0.1667, 0.3361], ["H", 0.3333, 0.5, 0.3361], ["H", 0.5, 0.8333, 0.3361], ["H", 0.6667, 0.6667, 0.3361], ["H", 0.6667, 0.1667, 0.3361], ["H", 0.8333, 0.5, 0.3361], ["H", 0.0, 0.8333, 0.3361], ["H", 1.0, 0.3333, 0.3361], ["Ga", 0.9955, 0.5011, 0.9999], ["Ga", 0.1704, 0.8334, 0.999], ["Ga", 0.0063, 0.0008, 0.0011], ["Ga", 0.1643, 0.3316, 0.0023], ["Ga", 0.3232, 0.6594, 0.9983], ["Ga", 0.3341, 0.1618, 0.0019], ["Ga", 0.4927, 0.4972, 0.0011], ["Ga", 0.6657, 0.8261, 0.0012], ["Ga", 0.5076, 0.9948, 0.9992], ["Ga", 0.6662, 0.3332, 1.0], ["Ga", 0.8373, 0.6682, 0.0019], ["Ga", 0.8363, 0.1623, 0.9954], ["N", 0.1616, 0.6653, 0.0142], ["N", 0.3407, 0.9947, 0.0136], ["N", 0.1687, 0.1654, 0.0151], ["N", 0.3272, 0.499, 0.0146], ["N", 0.4967, 0.8224, 0.0129], ["N", 0.4996, 0.3324, 0.0132], ["N", 0.6665, 0.6624, 0.0137], ["N", 0.8344, 0.9966, 0.0125], ["N", 0.6719, 0.1674, 0.0117], ["N", 0.8304, 0.4994, 0.0141], ["N", 0.0044, 0.8353, 0.0138], ["N", 0.9923, 0.3318, 0.0127], ["Ga", 0.1661, 0.6667, 0.0544], ["Ga", 0.3344, 0.9983, 0.0543], ["Ga", 0.167, 0.1667, 0.0553], ["Ga", 0.3321, 0.5007, 0.0548], ["Ga", 0.4985, 0.8312, 0.054], ["Ga", 0.5002, 0.3334, 0.0544], ["Ga", 0.6666, 0.6662, 0.0547], ["Ga", 0.8338, 0.0005, 0.054], ["Ga", 0.6681, 0.1668, 0.0534], ["Ga", 0.8334, 0.4997, 0.0547], ["Ga", 0.0015, 0.8342, 0.0547], ["Ga", 0.9976, 0.3329, 0.0538], ["N", 0.0, 0.5, 0.068], ["N", 0.1667, 0.8333, 0.068], ["N", 0.0, 0.0, 0.068], ["N", 0.1667, 0.3333, 0.068], ["N", 0.3333, 0.6667, 0.068], ["N", 0.3333, 0.1667, 0.068], ["N", 0.5, 0.5, 0.068], ["N", 0.6667, 0.8333, 0.068], ["N", 0.5, 0.0, 0.068], ["N", 0.6667, 0.3333, 0.068], ["N", 0.8333, 0.6667, 0.068], ["N", 0.8333, 0.1667, 0.068], ["Ga", 0.0, 0.5, 0.109], ["Ga", 0.1667, 0.8333, 0.109], ["Ga", 0.0, 0.0, 0.109], ["Ga", 0.1667, 0.3333, 0.109], ["Ga", 0.3333, 0.6667, 0.109], ["Ga", 0.3333, 0.1667, 0.109], ["Ga", 0.5, 0.5, 0.109], ["Ga", 0.6667, 0.8333, 0.109], ["Ga", 0.5, 0.0, 0.109], ["Ga", 0.6667, 0.3333, 0.109], ["Ga", 0.8333, 0.6667, 0.109], ["Ga", 0.8333, 0.1667, 0.109], ["N", 0.1667, 0.6667, 0.1225], ["N", 0.3333, 1.0, 0.1225], ["N", 0.1667, 0.1667, 0.1225], ["N", 0.3333, 0.5, 0.1225], ["N", 0.5, 0.8333, 0.1225], ["N", 0.5, 0.3333, 0.1225], ["N", 0.6667, 0.6667, 0.1225], ["N", 0.8333, 1.0, 0.1225], ["N", 0.6667, 0.1667, 0.1225], ["N", 0.8333, 0.5, 0.1225], ["N", 0.0, 0.8333, 0.1225], ["N", 1.0, 0.3333, 0.1225], ["Ga", 0.1667, 0.6667, 0.1636], ["Ga", 0.3333, 1.0, 0.1636], ["Ga", 0.1667, 0.1667, 0.1636], ["Ga", 0.3333, 0.5, 0.1636], ["Ga", 0.5, 0.8333, 0.1636], ["Ga", 0.5, 0.3333, 0.1636], ["Ga", 0.6667, 0.6667, 0.1636], ["Ga", 0.8333, 1.0, 0.1636], ["Ga", 0.6667, 0.1667, 0.1636], ["Ga", 0.8333, 0.5, 0.1636], ["Ga", 0.0, 0.8333, 0.1636], ["Ga", 1.0, 0.3333, 0.1636], ["N", 0.0, 0.5, 0.177], ["N", 0.1667, 0.8333, 0.177], ["N", 0.0, 0.0, 0.177], ["N", 0.1667, 0.3333, 0.177], ["N", 0.3333, 0.6667, 0.177], ["N", 0.3333, 0.1667, 0.177], ["N", 0.5, 0.5, 0.177], ["N", 0.6667, 0.8333, 0.177], ["N", 0.5, 0.0, 0.177], ["N", 0.6667, 0.3333, 0.177], ["N", 0.8333, 0.6667, 0.177], ["N", 0.8333, 0.1667, 0.177], ["Ga", 0.0, 0.5, 0.2181], ["Ga", 0.1667, 0.8333, 0.2181], ["Ga", 0.0, 0.0, 0.2181], ["Ga", 0.1667, 0.3333, 0.2181], ["Ga", 0.3333, 0.6667, 0.2181], ["Ga", 0.3333, 0.1667, 0.2181], ["Ga", 0.5, 0.5, 0.2181], ["Ga", 0.6667, 0.8333, 0.2181], ["Ga", 0.5, 0.0, 0.2181], ["Ga", 0.6667, 0.3333, 0.2181], ["Ga", 0.8333, 0.6667, 0.2181], ["Ga", 0.8333, 0.1667, 0.2181], ["N", 0.1667, 0.6667, 0.2315], ["N", 0.3333, 1.0, 0.2315], ["N", 0.1667, 0.1667, 0.2315], ["N", 0.3333, 0.5, 0.2315], ["N", 0.5, 0.8333, 0.2315], ["N", 0.5, 0.3333, 0.2315], ["N", 0.6667, 0.6667, 0.2315], ["N", 0.8333, 1.0, 0.2315], ["N", 0.6667, 0.1667, 0.2315], ["N", 0.8333, 0.5, 0.2315], ["N", 0.0, 0.8333, 0.2315], ["N", 1.0, 0.3333, 0.2315], ["H", 0.3333, 1.0, 0.2529], ["H", 0.1667, 0.1667, 0.2529], ["H", 0.3333, 0.5, 0.2529], ["H", 0.5, 0.8333, 0.2529], ["H", 0.6667, 0.6667, 0.2529], ["H", 0.6667, 0.1667, 0.2529], ["H", 0.8333, 0.5, 0.2529], ["H", 0.0, 0.8333, 0.2529], ["H", 1.0, 0.3333, 0.2529], ["Si", 0.3674, 0.7189, 0.7892], ["O", 0.418, 0.6211, 0.7735], ["Si", 0.1759, 0.6916, 0.8857], ["N", 0.2287, 0.0543, 0.9144], ["O", 0.3598, 0.9769, 0.7273], ["O", 0.7426, 0.9707, 0.6748], ["Si", 0.594, 0.1948, 0.6452], ["Si", 0.8398, 0.2813, 0.8287], ["O", 0.9876, 0.6196, 0.8163], ["O", 0.3431, 0.7714, 0.8897], ["O", 0.6855, 0.3642, 0.9611], ["O", 0.9212, 0.2211, 0.7594], ["O", 0.7015, 0.2335, 0.7422], ["O", 0.3207, 0.124, 0.965], ["O", 0.7616, 0.3615, 0.8445], ["Si", 0.7911, 0.7477, 0.8339], ["N", 0.7183, 0.5825, 0.8274], ["O", 0.9489, 0.8309, 0.8202], ["Si", 0.1529, 0.6801, 0.6376], ["O", 0.3203, 0.219, 0.8224], ["O", 0.4487, 0.6109, 0.915], ["Si", 0.3967, 0.8532, 0.7335], ["O", 0.3775, 0.8307, 0.7667], ["O", 0.3, 0.7044, 0.6258], ["O", 0.8694, 0.0404, 0.8918], ["O", 0.1018, 0.2045, 0.9179], ["O", 0.37, 0.453, 0.7268], ["Si", 0.0154, 0.8602, 0.6385], ["Ti", 0.6131, 0.8168, 0.6944], ["Si", 0.673, 0.321, 0.8775], ["O", 0.1303, 0.8069, 0.8816], ["Si", 0.0379, 0.3321, 0.7373], ["O", 0.5644, 0.3318, 0.8013], ["O", 0.0193, 0.541, 0.6261], ["Ti", 0.7848, 0.4989, 0.9382], ["Si", 0.0287, 0.726, 0.688], ["O", 0.8506, 0.6896, 0.9629], ["O", 0.4394, 0.7195, 0.6777], ["Si", 0.1479, 0.3408, 0.6614], ["O", 0.88, 0.8449, 0.9187], ["O", 0.7677, 0.4329, 0.9013], ["O", 0.6883, 0.3288, 0.6253], ["O", 0.1259, 0.977, 0.7424], ["Si", 0.3998, 0.2608, 0.7923], ["Si", 0.4855, 0.5076, 0.933], ["O", 0.8084, 0.0993, 0.6256], ["N", 0.5408, 0.326, 0.8595], ["O", 0.7921, 0.7877, 0.8675], ["O", 0.8649, 0.7409, 0.6266], ["O", 0.8673, 0.4322, 0.7672], ["O", 0.13, 0.8117, 0.7798], ["O", 0.6938, 0.7036, 0.7027], ["O", 0.9987, 0.3932, 0.8218], ["O", 0.4709, 0.815, 0.8136], ["Si", 0.7164, 0.5701, 0.6957], ["O", 0.6487, 0.1736, 0.8886], ["O", 0.9542, 0.4008, 0.7198], ["O", 0.1248, 0.2994, 0.9658], ["O", 0.0408, 0.7338, 0.7219], ["Si", 0.2965, 0.0705, 0.7406], ["O", 0.0442, 0.8654, 0.6718], ["O", 0.5999, 0.9148, 0.8608], ["Si", 0.0889, 0.5616, 0.8253], ["O", 0.3515, 0.3615, 0.7777], ["Si", 0.7684, 0.7388, 0.9413], ["Si", 0.9815, 0.7396, 0.798], ["O", 0.8658, 0.6149, 0.6801], ["O", 0.4592, 0.5235, 0.9655], ["O", 0.1087, 0.6219, 0.9157], ["Si", 0.3654, 0.2164, 0.8544], ["O", 0.7045, 0.8195, 0.8206], ["O", 0.1279, 0.5905, 0.8587], ["O", 0.4709, 0.2207, 0.6583], ["O", 0.2216, 0.6212, 0.8051], ["N", 0.2838, 0.3132, 0.6741], ["N", 0.8529, 0.1125, 0.9549], ["O", 0.2632, 0.6547, 0.962], ["O", 0.285, 0.7024, 0.7193], ["N", 0.6616, 0.5765, 0.9285], ["O", 0.4866, 0.6657, 0.8575], ["O", 0.363, 0.1319, 0.7713], ["O", 0.5751, 0.9801, 0.9646], ["Si", 0.567, 0.7977, 0.836], ["O", 0.631, 0.921, 0.9145], ["Si", 0.6403, 0.4181, 0.8299], ["O", 0.2741, 0.2556, 0.8754], ["O", 0.7013, 0.8263, 0.9588], ["Si", 0.1946, 0.9983, 0.9482], ["Si", 0.0468, 0.8135, 0.751], ["O", 0.8966, 0.7292, 0.7679], ["Si", 0.8986, 0.9133, 0.8872], ["N", 0.1623, 0.8355, 0.9579], ["Si", 0.8141, 0.4015, 0.7339], ["Si", 0.1377, 0.6711, 0.9486], ["Si", 0.026, 0.1624, 0.9483], ["Si", 0.8144, 0.1257, 0.6593], ["O", 0.3884, 0.3461, 0.9236], ["O", 0.9799, 0.2277, 0.6678], ["O", 0.1685, 0.4409, 0.7569], ["O", 0.1092, 0.2594, 0.7185], ["Si", 0.3283, 0.4697, 0.7589], ["O", 0.1633, 0.3615, 0.6282], ["O", 0.0495, 0.9794, 0.873], ["O", 0.736, 0.4796, 0.7215], ["O", 0.7502, 0.2047, 0.8008], ["O", 0.0585, 0.0096, 0.6252], ["O", 0.3169, 0.054, 0.8619], ["Ti", 0.7284, 0.0656, 0.88], ["Si", 0.1845, 0.9702, 0.8826], ["Si", 0.4462, 0.356, 0.6589], ["O", 0.0522, 0.0263, 0.9604], ["O", 0.5788, 0.4682, 0.6777], ["Si", 0.2718, 0.304, 0.7101], ["O", 0.5083, 0.0492, 0.6276], ["N", 0.1578, 0.7012, 0.6729], ["Si", 0.8032, 0.2595, 0.7696], ["O", 0.7069, 0.1855, 0.6664], ["O", 0.8302, 0.1688, 0.8504], ["O", 0.5506, 0.8837, 0.7226], ["O", 0.4543, 0.4188, 0.6276], ["O", 0.1894, 0.4855, 0.6789], ["Si", 0.272, 0.65, 0.687], ["Ti", 0.4924, 0.7516, 0.8913], ["Si", 0.691, 0.9709, 0.9463], ["O", 0.1338, 0.8157, 0.6249], ["O", 0.9827, 0.5457, 0.9615], ["O", 0.3242, 0.1982, 0.7203], ["Si", 0.2514, 0.2221, 0.9086]]}, "definitions": "The barrier for holes is the channel's valence edge less the insulator's, and that for electrons is the insulator's conduction edge less the channel's. By our own rule, the glass's valence edge passes over one filled level for every 20 anions, which in oxides usually puts it 0.2 to 0.7 eV under the highest, and with nitrogen can put it further. Its conduction edge passes over up to as many empty levels that are spread over fewer than ten atoms.", "run_times": ["r²SCAN and HSE06 on the channel's crystal (4 atoms): 11 s on 16 vCPUs (Intel Xeon).", "melt, quench and vibrations of the glass with PET-MAD, 6 runs (116 atoms): 2,760 to 3,113 s each on 4 vCPUs (AMD EPYC).", "r²SCAN relaxation of the glass in the DFT code, 6 runs (116 atoms): 142 to 260 s each on 16 vCPUs (AMD EPYC).", "levels of the glass in the DFT code, once with HSE06 and twice with dielectric-dependent PBE0, 6 runs (116 atoms): 180 to 379 s each on 16 vCPUs (AMD EPYC, Intel Xeon).", "melt and quench of the insulator on the channel with PET-MAD, 10 runs (296 atoms): 544 to 1,704 s each on 16 vCPUs (AMD EPYC, Intel Xeon).", "r²SCAN relaxation of the stack in the DFT code, 10 runs (386 atoms): 368 to 1,121 s each on 16 vCPUs (AMD EPYC, Intel Xeon)."]}